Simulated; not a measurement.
{"formula": "C15H12Cl2O2", "space_group": "P-1", "property": "electric field gradients and quadrupole couplings", "method": {"name": "r²SCAN+rVV10", "program": "dft", "known_error": "In our tests on 74 crystals, 83 quadrupole couplings of various elements lay typically 10% from the measured ones, and within 25% four times in five, though small ones can be far off."}, "notes": ["The gradients are for atoms at rest. Vzz is the tensor's principal value of largest size. A coupling is the size of eQVzz/h, for the isotope's tabulated quadrupole moment Q (Stone, IAEA, INDC(NDS)-0833, 2021). A site's number counts its element's sites in the structure's order.", "Our tests had no ²H. Where water or a CH₃, NH₃ or NH₄ group turns, a measured coupling is an average, and can be far smaller.", "The remaining notes are on the crystal's structure and ground state.", "In a crystal of molecules, the gap in r²SCAN+rVV10 was typically 35 to 45% narrower than by G₀W₀ in our tests."], "caution": "Some of these results are doubtful; see the notes after them.", "structure": {"cell": {"a": 5.912, "b": 8.713, "c": 13.185, "alpha": 91.31, "beta": 94.14, "gamma": 110.33}, "sites": [["C", "2i", 0.0219, 0.3876, 0.3003], ["C", "2i", 0.0654, 0.679, 0.6095], ["C", "2i", 0.0739, 0.5049, 0.7468], ["C", "2i", 0.0951, 0.1014, 0.6324], ["C", "2i", 0.1666, 0.1606, 0.7425], ["C", "2i", 0.1706, 0.9669, 0.882], ["C", "2i", 0.2496, 0.6404, 0.5682], ["C", "2i", 0.254, 0.4591, 0.7057], ["C", "2i", 0.2632, 0.8594, 0.9311], ["C", "2i", 0.267, 0.0416, 0.7948], ["C", "2i", 0.3406, 0.5311, 0.6159], ["C", "2i", 0.351, 0.337, 0.753], ["C", "2i", 0.4496, 0.1026, 0.196], ["C", "2i", 0.4526, 0.8255, 0.8912], ["C", "2i", 0.4582, 1.0062, 0.7567], ["H", "2i", -0.0126, 0.7601, 0.5716], ["H", "2i", 0.0023, 0.156, 0.7771], ["H", "2i", 0.0215, 0.9931, 0.9123], ["H", "2i", 0.1616, 0.356, 0.2656], ["H", "2i", 0.1719, 0.0374, 0.4586], ["H", "2i", 0.1891, 0.8027, 0.9994], ["H", "2i", 0.3207, 0.6938, 0.4985], ["H", "2i", 0.3054, 0.1326, 0.2275], ["H", "2i", 0.4026, 0.3677, 0.8341], ["H", "2i", 0.4827, 0.4986, 0.5838], ["H", "2i", 0.4662, 0.9392, 0.3117], ["H", "2i", 0.5132, 0.3399, 0.7173], ["O", "2i", 0.1352, 0.9877, 0.3864], ["O", "2i", 0.2412, 0.1295, 0.5672], ["Cl", "2i", 0.0332, 0.5694, 0.1376], ["Cl", "2i", 0.4289, 0.3097, 0.0498]], "relaxed_in": "r²SCAN+rVV10", "starting_structure": "a measured one from the Crystallography Open Database"}, "values": {"sites": {"C1": {"Vzz_1e21_V_per_m2": 2.5, "asymmetry": 0.29}, "C2": {"Vzz_1e21_V_per_m2": 2.83, "asymmetry": 0.16}, "C3": {"Vzz_1e21_V_per_m2": -3.47, "asymmetry": 0.84}, "C4": {"Vzz_1e21_V_per_m2": 4.18, "asymmetry": 0.83}, "C5": {"Vzz_1e21_V_per_m2": -1.12, "asymmetry": 0.5}, "C6": {"Vzz_1e21_V_per_m2": 2.74, "asymmetry": 0.11}, "C7": {"Vzz_1e21_V_per_m2": 2.9, "asymmetry": 0.11}, "C8": {"Vzz_1e21_V_per_m2": 2.38, "asymmetry": 0.3}, "C9": {"Vzz_1e21_V_per_m2": 2.48, "asymmetry": 0.22}, "C10": {"Vzz_1e21_V_per_m2": 2.2, "asymmetry": 0.81}, "C11": {"Vzz_1e21_V_per_m2": 2.74, "asymmetry": 0.26}, "C12": {"Vzz_1e21_V_per_m2": -1.25, "asymmetry": 0.85}, "C13": {"Vzz_1e21_V_per_m2": 2.55, "asymmetry": 0.22}, "C14": {"Vzz_1e21_V_per_m2": -3.57, "asymmetry": 0.68}, "C15": {"Vzz_1e21_V_per_m2": 3.0, "asymmetry": 0.06}, "H1": {"Vzz_1e21_V_per_m2": 2.93, "asymmetry": 0.06, "isotope": "2H", "quadrupole_coupling_size_MHz": 0.203, "highest_NQR_line_MHz": 0.155}, "H2": {"Vzz_1e21_V_per_m2": 2.66, "asymmetry": 0.01, "isotope": "2H", "quadrupole_coupling_size_MHz": 0.184, "highest_NQR_line_MHz": 0.138}, "H3": {"Vzz_1e21_V_per_m2": 2.87, "asymmetry": 0.07, "isotope": "2H", "quadrupole_coupling_size_MHz": 0.198, "highest_NQR_line_MHz": 0.152}, "H4": {"Vzz_1e21_V_per_m2": 2.88, "asymmetry": 0.07, "isotope": "2H", "quadrupole_coupling_size_MHz": 0.199, "highest_NQR_line_MHz": 0.153}, "H5": {"Vzz_1e21_V_per_m2": 2.25, "asymmetry": 0.15, "isotope": "2H", "quadrupole_coupling_size_MHz": 0.155, "highest_NQR_line_MHz": 0.122}, "H6": {"Vzz_1e21_V_per_m2": 2.9, "asymmetry": 0.07, "isotope": "2H", "quadrupole_coupling_size_MHz": 0.201, "highest_NQR_line_MHz": 0.154}, "H7": {"Vzz_1e21_V_per_m2": 2.86, "asymmetry": 0.07, "isotope": "2H", "quadrupole_coupling_size_MHz": 0.198, "highest_NQR_line_MHz": 0.152}, "H8": {"Vzz_1e21_V_per_m2": 2.91, "asymmetry": 0.05, "isotope": "2H", "quadrupole_coupling_size_MHz": 0.201, "highest_NQR_line_MHz": 0.154}, "H9": {"Vzz_1e21_V_per_m2": 2.71, "asymmetry": 0.03, "isotope": "2H", "quadrupole_coupling_size_MHz": 0.187, "highest_NQR_line_MHz": 0.142}, "H10": {"Vzz_1e21_V_per_m2": 2.87, "asymmetry": 0.07, "isotope": "2H", "quadrupole_coupling_size_MHz": 0.198, "highest_NQR_line_MHz": 0.152}, "H11": {"Vzz_1e21_V_per_m2": 2.85, "asymmetry": 0.05, "isotope": "2H", "quadrupole_coupling_size_MHz": 0.197, "highest_NQR_line_MHz": 0.15}, "H12": {"Vzz_1e21_V_per_m2": 2.74, "asymmetry": 0.05, "isotope": "2H", "quadrupole_coupling_size_MHz": 0.189, "highest_NQR_line_MHz": 0.144}, "O1": {"Vzz_1e21_V_per_m2": 12.3, "asymmetry": 0.12, "isotope": "17O", "quadrupole_coupling_size_MHz": 7.62, "highest_NQR_line_MHz": 2.28}, "O2": {"Vzz_1e21_V_per_m2": -12.8, "asymmetry": 0.35, "isotope": "17O", "quadrupole_coupling_size_MHz": 7.93, "highest_NQR_line_MHz": 2.32}, "Cl1": {"Vzz_1e21_V_per_m2": 34.7, "asymmetry": 0.13, "Vzz_axis": "towards a neighbouring C", "isotope": "35Cl", "quadrupole_coupling_size_MHz": 68.6, "highest_NQR_line_MHz": 34.4}, "Cl2": {"Vzz_1e21_V_per_m2": 34.7, "asymmetry": 0.12, "Vzz_axis": "towards a neighbouring C", "isotope": "35Cl", "quadrupole_coupling_size_MHz": 68.6, "highest_NQR_line_MHz": 34.4}}}, "ground_state": {"method": "r²SCAN+rVV10", "program": "dft", "energy_above_hull_meV_per_atom": 187, "magnetic_order": "none"}, "notes_on_the_results": {"notes": ["By Löwdin's projections, Cl1's p orbital along the axis of Vzz holds 1.28 electrons, and the two across it 1.94 each on average; Cl2's p orbital along the axis of Vzz holds 1.28 electrons, and the two across it 1.94 each on average. These counts move charge from anions to cations, so they compare only between sites with like neighbours, and to about 0.03 electron. In our tests such counts followed large changes of a gradient, but not always those of about 10%.", "Where the asymmetry is near 1, Vzz's sign and axis say little.", "The remaining notes are on the crystal's structure and ground state.", "Its volume ends 7% smaller than in the measured structure from which it began. The calculation leaves out thermal and zero-point expansion."]}, "run_times": {"this_property": ["r²SCAN+rVV10 single point with electric field gradients (62 atoms, 72 k-points): 26 s on 16 vCPUs (Intel Xeon).", "r²SCAN+rVV10 single point (62 atoms, 72 k-points): 40 s on 16 vCPUs (AMD EPYC).", "Together these used 18 vCPU-minutes."]}}